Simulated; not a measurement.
{"formula": "Ni9Al3C", "space_group": "P4/mmm", "property": "relaxed structure and formation energy", "method": {"name": "r²SCAN", "program": "dft", "known_error": "On alloys and other crystals with few anions or none in our tests, it missed measured formation enthalpies by 0.05 eV per atom and volumes by 1.5% on average. Its competing phases and elements may have used any of our builds. Put on one zero, their energies agreed within 0.13 meV per atom in nine of ten, but about one magnetic run in fifty ended in another state."}, "notes": ["A learned potential took the relaxation's first steps, and DFT finished it. No distortion of lower symmetry was looked for, except any that an order of spins or orbitals brings, so the crystal may be unstable against one.", "The hull is built from a list of measured and predicted phases of these elements, in the same method. Most of those were relaxed by a learned potential and then loosely by DFT, which in a few left the potential's cell as it was.", "In our tests the cohesive energies of 22 transition metals missed by 0.4 eV per atom on average, and a compound carries its elements' errors in proportion.", "The states at the Fermi level are averaged over about 0.1 eV.", "A label such as Ni1 counts that element's sites, in the structure's order.", "Our list of phases has no other structure of this formula, so none was compared.", "The relaxed crystal is itself among the listed phases, one from the Materials Project."], "values": {"formation_energy_eV_per_atom": -0.337, "energy_above_hull_meV_per_atom": 55, "cohesive_energy_eV_per_atom": 4.97, "band_gap_eV": 0.0, "states_at_fermi_level_per_eV_per_atom": 0.57, "unenhanced_sommerfeld_coefficient_mJ_per_K2_per_mol_of_atoms": 1.34, "density_g_per_cm3": 7.37, "volume_Å3_per_atom": 10.77, "magnetic_order": "none", "dimensions_of_bonding": 3, "is_polar": false, "nearest_neighbours_Å": {"Ni–C": 1.84, "Ni–Al": 2.44, "Ni–Ni": 2.47}, "neighbours": {"Ni1": "8 Ni at 2.47 Å and 4 Al at 2.60 Å [cuboctahedron]", "Ni2": "2 C at 1.84 Å (180° apart), 8 Ni at 2.60 Å and 4 Al at 2.66 Å", "Ni3": "1 C at 1.84 Å, 8 Ni (4 at 2.50 and 4 at 2.60 Å) and 4 Al at 2.60 Å", "Ni4": "4 Al (2 at 2.44 and 2 at 2.47 Å) and 8 Ni (2 at 2.47, 2 at 2.50 and 4 at 2.60 Å) [cuboctahedron]", "Al1": "12 Ni (8 at 2.47 and 4 at 2.60 Å) [cuboctahedron]", "Al2": "12 Ni (4 at 2.44, 4 at 2.60 and 4 at 2.66 Å) [cuboctahedron]", "C": "6 Ni at 1.84 Å [CNi₆ octahedron]"}, "shortest_distances_of_other_pairs_Å": {"Al–Al": 3.27}, "lowest_mixture_of_other_formulas": [{"formula": "Ni3Al", "space_group": "Pm-3m", "share_of_atoms": 0.923, "formation_energy_eV_per_atom": -0.424, "structure_is_from": "the Materials Project"}, {"formula": "C", "share_of_atoms": 0.077}], "energy_above_that_mixture_meV_per_atom": 55}, "structure": {"cell": {"a": 3.671, "c": 10.389}, "sites": [["Ni", "1a", 0, 0, 0], ["Ni", "2e", 0, 0.5, 0.5], ["Ni", "2g", 0, 0, 0.3233], ["Ni", "4i", 0, 0.5, 0.1597], ["Al", "1c", 0.5, 0.5, 0], ["Al", "2h", 0.5, 0.5, 0.3146], ["C", "1b", 0, 0, 0.5]], "relaxed_in": "r²SCAN", "before_relaxation": {"source": "a calculated one from the Materials Project", "space_group": "P4/mmm", "cell": {"a": 3.695, "c": 10.543}, "sites": [["Ni", "1a", 0, 0, 0], ["Ni", "2e", 0, 0.5, 0.5], ["Ni", "2g", 0, 0, 0.3237], ["Ni", "4i", 0, 0.5, 0.1598], ["Al", "1c", 0.5, 0.5, 0], ["Al", "2h", 0.5, 0.5, 0.314], ["C", "1b", 0, 0, 0.5]]}}, "notes_on_the_results": {"notes": ["The formation energy is relative to ferromagnetic fcc Ni, fcc Al and graphite.", "Weak moments appear on a coarse mesh of k-points, but not on the finest."]}, "run_times": {"relaxation_and_ground_state": ["The learned potential PET-OMat, first guess at the structure, which DFT may not use (13 atoms): 8 s on 4 vCPUs (AMD EPYC).", "r²SCAN single point, 9 runs (13 atoms): from 12 s (256 k-points, light settings) to 43 s (600 k-points) on 4 vCPUs (Intel Xeon), summing to 3.8 min.", "r²SCAN single point, 8 runs (spin-polarised): from 13 s to 54 s (both of those: 26 atoms, 128 k-points, light settings) on 16 vCPUs, summing to 4.5 min.", "r²SCAN relaxation, 2 runs (13 atoms): 11 s (600 k-points, 5 steps) and 24 s (256 k-points, spin-polarised, 6 steps) on 16 vCPUs (AMD EPYC).", "r²SCAN single point with band energies (13 atoms, 324 k-points, bands at 164 k-points): 26 s on 16 vCPUs (Intel Xeon).", "Together these used 1.7 vCPU-hours."]}}